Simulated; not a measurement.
{"property": "how strain changes a hop's barrier", "host": "fcc Rh", "formula": "Rh", "defect": "Co on a site of Rh paired with a vacancy of Rh", "symbol": "Co_Rh–v_Rh", "method": "Plane-wave PAW DFT in our DFT code, in a supercell of 108 sites with 4×4×4 k-points, Methfessel–Paxton smearing of 0.2 eV and the defect's own symmetry, at 0 K and without vibrations, dispersion or spin–orbit coupling. The starts are the lowest form and the highest saddle of the lowest path for long-range travel that a search with elastic bands had found in r²SCAN, without strain and with an older build. That path keeps the vacancy within 3.9 Å of the guest. PBEsol relaxed the atoms to 0.005 eV/Å without strain, and to 0.01 at each strain of the series. The saddle, to twice those forces, came from a minimum-mode search on 2×2×2 k-points that tested its curvature and order once but not its ends, and was mostly followed by relaxations across that mode and our own Newton steps along it. r²SCAN and RPBE each moved the atoms again, without strain. Each method has its own lattice and elastic constants, and its cutoff's middle is 390 eV in PBEsol, 570 eV in r²SCAN and 390 eV in RPBE. Each relaxed cell was searched for lower electronic states of that symmetry. A strained one starts from the unstrained structure and magnetic order, so another form may come lower under strain. Dipoles come from the stress less the perfect supercell's, averaged over the defect's own symmetry.", "known_error": "This kind missed its check against measurements. The main methods missed five measured migration volumes, all small and four of them in metals, by 93% of their mean size on average, and one in its sign. PBEsol came within 15% on average of ten activation volumes of diffusion in Cu, Ag, Au and Al, but those are mostly the vacancy's formation. Five interstitials' anisotropies at rest in bcc metals came within 4% on average, though four were measured only as one range. No compound or saddle's anisotropy was checked. The k-mesh suits the barrier and the migration volume, in which its error mostly cancels, but is coarse for each state's own relaxation volume and dipole. ", "definitions": "Strain and stress are positive in tension. The conventional cell's a lies along x and its b in the plane of x and y, and tensors are listed as xx, yy, zz, yz, xz and xy. The elastic dipole is minus the formation energy's slope in the strain, with the atoms' chemical potentials fixed. The relaxation volume is that energy's slope in the pressure, where 1 Å³ is 6.24 meV/GPa. It's the crystal's change of volume at a fixed number of sites. An atom's listed neighbours are only its nearest, and may leave out bonds that are over about a tenth longer. So these volumes and the series leave out the new site that a vacancy's atom may take elsewhere, which its formation volume and enthalpy would include. The barrier is the saddle's energy over the lowest form's, which needn't lie beside it, and leaves out the defect's formation. The migration dipole is the saddle's less the mean over the lowest form's orientations, and a positive migration volume means that pressure raises the barrier. Under biaxial strain the crystal is a film on the named plane with a free face, and under uniaxial stress a bar along the named direction with free sides, both by linear elasticity. Slopes are for the printed orientation under each equivalent plane or direction. The series takes at each sign the one that lowers the energy most, as if the defect could turn, and does so for the form and the saddle separately, so it gives the easiest copy of this hop, which needn't be enough for long-range travel. The barrier's slopes hold only while a strain splits the lowest form's orientations by less than kT.", "notes": [], "host_crystal": {"space_group": "Fm-3m", "a_b_c_Å": {"PBEsol": [3.78, 3.78, 3.78], "r²SCAN": [3.8, 3.8, 3.8], "RPBE": [3.853, 3.853, 3.853]}, "volume_per_atom_Å3": {"PBEsol": 13.5, "r²SCAN": 13.72, "RPBE": 14.3}, "bulk_modulus_GPa": {"PBEsol": 296, "r²SCAN": 282, "RPBE": 239}, "elastic_constants_in_PBEsol_GPa": {"C11": 473, "C12": 208, "C44": 214}}, "lowest_form": {"structure_in_PBEsol": {"point_group_within_0.04_Å": "mm2", "in_words": "One Co has 11 Rh at 2.62 to 2.65 Å, and lies on a site of Rh, which in the perfect crystal has 12 neighbours at a mean 2.67 Å. A site of Rh, which in the perfect crystal has 12 neighbours at a mean 2.67 Å, is empty, with 11 Rh at 2.62 to 2.64 Å and 1 Co at 2.66 Å from its middle. The largest moments, in μB, are 1.60 on Co.", "nearest_atoms_Å": ["Co -0.94 -0.94 0.00", "Rh 0.92 -0.92 1.84", "Rh -0.92 0.92 1.84", "Rh 0.92 -0.92 -1.84", "Rh -0.92 0.92 -1.84", "Rh -2.81 0.93 0.00", "Rh -0.92 2.80 0.00", "Rh 0.94 2.81 1.86", "Rh 2.80 -0.92 0.00", "Rh 0.93 -2.81 0.00", "Rh 2.81 2.81 0.00", "Rh 2.81 0.94 1.86", "Rh 0.94 2.81 -1.86", "Rh 2.81 0.94 -1.86", "Rh -2.82 -0.95 1.87", "Rh -2.82 -2.82 0.00", "Rh -0.95 -2.82 1.87", "Rh -2.82 -0.95 -1.87", "Rh -0.95 -2.82 -1.87"]}, "change_in_the_cell's_moment_μB": {"PBEsol": 2.0, "r²SCAN": 3.8, "RPBE": 2.7}, "guest's_moment_μB": {"PBEsol": 1.6, "r²SCAN": 2.2, "RPBE": 1.9}, "Bader_charges_and_volumes_in_PBEsol": "Co +0.33 e and 11.0 Å³", "elastic_dipole_eV": {"PBEsol": [-12.8, -12.8, -13.9, 0.0, 0.0, 0.6], "r²SCAN": [-10.9, -10.9, -12.1, 0.0, 0.0, 0.2], "RPBE": [-10.0, -10.0, -10.8, 0.0, 0.0, 0.4]}, "relaxation_volume_Å3": {"PBEsol": -7.1, "r²SCAN": -6.4, "RPBE": -6.9}}, "saddle": {"structure_in_PBEsol": {"point_group_within_0.04_Å": "m", "in_words": "One Co has 1 Rh at 2.35 Å and 9 Rh at 2.51 to 2.70 Å, and lies 0.21 Å from a site of Rh, which in the perfect crystal has 12 neighbours at a mean 2.67 Å. One Rh lies between the sites, with 1 Co at 2.35 Å and 3 Rh at 2.44 to 2.54 Å. A site of Rh, which in the perfect crystal has 12 neighbours at a mean 2.67 Å, is empty, with 10 Rh at 2.57 to 2.78 Å and 1 Co at 2.85 Å from its middle. A second has the same distances. The largest moments, in μB, are 1.51 on Co and 0.21 on Rh.", "nearest_atoms_Å": ["Co -0.73 -1.53 0.73", "Rh 0.17 0.44 -0.17", "Rh 1.26 -1.45 -1.26", "Rh -0.69 2.56 0.69", "Rh -2.56 -3.24 0.67", "Rh -0.67 -3.24 2.56", "Rh 1.23 2.50 -1.23", "Rh -2.54 -1.35 2.54", "Rh -2.46 0.54 0.62", "Rh -0.62 0.54 2.46", "Rh 1.22 -3.23 0.68", "Rh -0.68 -3.23 -1.22", "Rh 1.18 0.55 -3.04", "Rh 3.04 0.55 -1.18", "Rh 1.21 -1.32 2.51", "Rh -2.51 -1.32 -1.21", "Rh 3.09 0.55 2.53", "Rh -2.53 0.55 -3.09", "Rh 1.23 2.42 2.53", "Rh 3.09 -1.33 0.67"]}, "change_in_the_cell's_moment_μB": {"PBEsol": 2.1, "r²SCAN": 4.0, "RPBE": 2.8}, "guest's_moment_μB": {"PBEsol": 1.5, "r²SCAN": 2.1, "RPBE": 1.8}, "Bader_charges_and_volumes_in_PBEsol": "Co +0.31 e and 10.2 Å³; Rh +0.02 e and 16.4 Å³", "elastic_dipole_eV": {"PBEsol": [-12.8, -2.1, -12.8, 0.6, 0.3, -0.6], "r²SCAN": [-10.7, -1.3, -10.7, 0.9, 0.0, -0.9], "RPBE": [-9.8, -0.5, -9.8, 0.6, 0.3, -0.6]}, "relaxation_volume_Å3": {"PBEsol": -5.0, "r²SCAN": -4.3, "RPBE": -4.5}}, "hop": {"largest_moves_between_its_ends": "Rh by (1.8, 0.0, 1.8) Å", "barrier_eV": {"PBEsol": 1.68, "r²SCAN": 1.58, "RPBE": 1.46}, "migration_dipole_eV": {"PBEsol": [0.4, 11.1, 0.4, 0.6, 0.3, -0.6], "r²SCAN": [0.6, 10.0, 0.6, 0.9, 0.0, -0.9], "RPBE": [0.5, 9.8, 0.5, 0.6, 0.3, -0.6]}, "migration_volume_Å3": {"PBEsol": 2.1, "r²SCAN": 2.1, "RPBE": 2.4}, "slopes_of_the_barrier": {"meV_per_%_of_biaxial_strain": {"(1 1 1), (1 -1 1)": {"PBEsol": -55, "r²SCAN": -54, "RPBE": -51}, "(1 -1 -1)": {"PBEsol": -48, "r²SCAN": -35, "RPBE": -43}, "(1 1 -1)": {"PBEsol": -73, "r²SCAN": -74, "RPBE": -69}}, "meV_per_%_of_strain_under_uniaxial_stress": {"[1 0 0], [0 0 1]": {"PBEsol": 31, "r²SCAN": 27, "RPBE": 26}, "[0 1 0]": {"PBEsol": -109, "r²SCAN": -96, "RPBE": -95}}}, "classical_rates_with_an_assumed_prefactor_of_1e13_per_s": {"at_400_°C": {"log10_of_hops_per_s": {"PBEsol": 0.4, "r²SCAN": 1.1, "RPBE": 2.1}, "factor_at_1_GPa_of_pressure": {"PBEsol": 0.8, "r²SCAN": 0.8, "RPBE": 0.77}, "range_of_the_methods_in_decades": 1.7}}}, "agreement_of_the_methods": "Each of the defect's volumes and slopes has 3 methods. Of the 8 that aren't close to zero, they agree on every sign, and their range is a median 12% of the largest size. A repeat with PBEsol in VASP gave no value of the migration volume. Its run didn't finish.", "series_in_PBEsol": {"hydrostatic_pressure": {"volume_change_%": [-1.5, 0.0, 1.5], "pressure_GPa": [4.63, 0.0, -4.26], "lowest_form": {"mean_distance_from_Co_to_its_11_nearest_Rh_Å": [2.624, 2.638, 2.654], "mean_distance_from_an_empty_site_of_Rh_to_its_neighbours_Å": [2.613, 2.63, 2.649]}, "saddle": {"mean_distance_from_Co_to_its_6_nearest_Rh_Å": [2.505, 2.517, 2.528], "mean_distance_from_an_empty_site_of_Rh_to_its_neighbours_less_any_that_has_left_its_site_Å": [2.665, 2.681, 2.698]}, "barrier_eV": [1.739, 1.679, 1.621]}, "biaxial_strain_on_(1 1 1)_unless_another_is_named": {"strain_%": [-2.0, -1.0, 0.0, 1.0, 2.0], "stress_GPa": [-14.8, -6.96, 0.0, 6.14, 11.53], "volume_change_per_unit_strain": 1.47, "lowest_form": {"plane": ["(1 1 1)", "(1 1 1)", null, "(1 -1 -1)", "(1 -1 -1)"], "mean_distance_from_Co_to_its_11_nearest_Rh_Å": [2.606, 2.622, 2.638, 2.651, 2.664], "mean_distance_from_an_empty_site_of_Rh_to_its_neighbours_Å": [2.598, 2.614, 2.63, 2.649, 2.668]}, "saddle": {"plane": ["(1 -1 -1)", "(1 -1 -1)", null, "(1 1 -1)", "(1 1 -1)"], "mean_distance_from_Co_to_its_6_nearest_Rh_Å": [2.491, 2.504, 2.517, 2.526, 2.533], "mean_distance_from_an_empty_site_of_Rh_to_its_neighbours_less_any_that_has_left_its_site_Å": [2.653, 2.667, 2.681, 2.696, 2.711]}, "barrier_eV": [1.762, 1.727, 1.679, 1.606, 1.521]}, "uniaxial_stress_along_[1 0 0]_unless_another_is_named": {"strain_%": [-1.0, 0.0, 1.0], "stress_GPa": [-3.49, 0.0, 3.43], "volume_change_per_unit_strain": 0.39, "lowest_form": {"direction": ["[0 0 1]", null, "[1 0 0]"], "mean_distance_from_Co_to_its_11_nearest_Rh_Å": [2.632, 2.638, 2.641], "mean_distance_from_an_empty_site_of_Rh_to_its_neighbours_Å": [2.625, 2.63, 2.635]}, "saddle": {"direction": ["[1 0 0]", null, "[0 1 0]"], "mean_distance_from_Co_to_its_6_nearest_Rh_Å": [2.518, 2.517, 2.528], "mean_distance_from_an_empty_site_of_Rh_to_its_neighbours_less_any_that_has_left_its_site_Å": [2.677, 2.681, 2.685]}, "barrier_eV": [1.653, 1.679, 1.574]}}, "run_times": ["PBEsol relaxation and search for lower states of the perfect supercell, in our DFT code (108 atoms): 56 s on 32 vCPUs (AMD EPYC).", "PBEsol relaxation and search for lower states, in our DFT code (107 atoms): 333 s on 32 vCPUs (AMD EPYC).", "PBEsol relaxations and searches for lower states under strain of the perfect supercell, in our DFT code, 7 runs (108 atoms): 118 to 428 s each on 32 vCPUs (AMD EPYC).", "PBEsol relaxations and searches for lower states under strain, in our DFT code, 3 runs (107 atoms): 817 to 1,877 s each on 32 vCPUs (AMD EPYC, Intel Xeon).", "PBEsol saddle search, in our DFT code (107 atoms): 635 s on 32 vCPUs (AMD EPYC).", "PBEsol saddle search and search for lower states, in our DFT code (107 atoms): 1,287 s on 32 vCPUs (Intel Xeon).", "PBEsol saddle searches and searches for lower states under strain, in our DFT code, 3 runs (107 atoms): 1,715 to 2,856 s each on 32 vCPUs (AMD EPYC, Intel Xeon).", "r²SCAN relaxation and search for lower states of the perfect supercell, in our DFT code (108 atoms): 160 s on 32 vCPUs (AMD EPYC).", "r²SCAN relaxation and search for lower states, in our DFT code (107 atoms): 896 s on 32 vCPUs (AMD EPYC).", "r²SCAN saddle search and search for lower states, in our DFT code (107 atoms): 1,663 s on 32 vCPUs (AMD EPYC).", "RPBE relaxation and search for lower states of the perfect supercell, in our DFT code (108 atoms): 70 s on 32 vCPUs (AMD EPYC).", "RPBE relaxation and search for lower states, in our DFT code (107 atoms): 497 s on 32 vCPUs (Intel Xeon).", "RPBE saddle search and search for lower states, in our DFT code (107 atoms): 699 s on 32 vCPUs (AMD EPYC)."]}